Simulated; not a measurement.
{"formula": "K2NaPaTe4", "space_group": "P2/m", "property": "orbital make-up of the electronic states", "method": {"name": "r²SCAN+rVV10, with Löwdin's projections of the states", "program": "our DFT code", "known_error": "In our tests on 61 crystals, our DFT code and VASP agreed within 0.05 eV on a centre and 1 point on a share nine times in ten, but another choice of orbitals often changes a share by 10 to 60% of itself, and typically moves a centre by 0.1 eV, or by 0.3 for an early metal's d and 0.7 for a metal's p."}, "notes": ["Our DFT code projects the states on free atoms' orbitals, made orthogonal by Löwdin's method, and our own script averages over energy, so counts and shares are approximate.", "A shell's centre is the mean energy of the middle 80% of its filled states, over all its element's atoms, and its marks are the means around their 10% and 90% points. Its count includes its share of the bonds, so a formally empty shell has one too.", "Energies are from the valence-band top, and states are counted down to −12 eV, or −17 for K 3p, Pa 6d, Te 5s and Te 5p. A shell may have gaps between its marks, so its centre is a mean and needn't be a level. Weight in a distant band can pull a mark far out, and the centre too.", "In reality the 5f states of Pa are much changed by spin–orbit coupling and by correlation, which are left out, so their figures are only a rough guide.", "The shares of the highest filled and the lowest empty state are means over any states that are degenerate with them. Those within 0.3 eV can differ, since a flatter band nearby can outweigh that state.", "The rest of the states lies in shells that aren't named, such as most elements' outer s, or in no orbital, as between the atoms. Most metals' empty p shells aren't projected on, so their neighbours' counts and shares take in part of that weight.", "The d shell of Pa is wide enough to take in part of the neighbours' states, so its weight in the filled states can be too high.", "These states are calculated without spin–orbit coupling, which would split Te 5p.", "The remaining notes are on the crystal's structure and ground state.", "Few compounds of Pa have been made, so a missing competing phase is likelier than usual.", "Without spin–orbit coupling, a narrow gap in r²SCAN+rVV10 of a compound of Sb, Te, Hg or Tl can be too wide as well as too narrow.", "With spin–orbit coupling a gap in r²SCAN+rVV10 is usually too narrow, so it needn't be nearer the real one than the gap without."], "values": {"filled_shells": {"K 3p": {"electrons_per_atom": 6.0, "centre_eV": -13.65, "lower_mark_eV": -14.0, "upper_mark_eV": -13.2}, "Pa 6d": {"electrons_per_atom": 2.8, "centre_eV": null, "lower_mark_eV": null, "upper_mark_eV": -1.1}, "Pa 5f": {"electrons_per_atom": 1.7, "centre_eV": -0.85, "lower_mark_eV": -1.8, "upper_mark_eV": -0.3}, "Te 5s": {"electrons_per_atom": 1.7, "centre_eV": -9.84, "lower_mark_eV": -10.4, "upper_mark_eV": -9.1}, "Te 5p": {"electrons_per_atom": 4.7, "centre_eV": -1.39, "lower_mark_eV": -2.6, "upper_mark_eV": -0.3}}, "shares_within_0.3_eV_of_the_valence_band_top_percent": {"Te 5p": 87, "Pa 5f": 9, "Pa 6d": 1, "the rest": 2}, "shares_within_0.3_eV_of_the_conduction_band_bottom_percent": {"Pa 5f": 94, "Pa 6d": 2, "Te 5p": 2, "the rest": 1}, "shares_of_the_highest_filled_state_percent": {"Te 5p": 95, "Pa 5f": 2, "Pa 6d": 1, "the rest": 2}, "shares_of_the_lowest_empty_state_percent": {"Pa 5f": 97, "Te 5p": 1, "Te 5s": 1, "the rest": 2}}, "structure": {"cell": {"a": 7.843, "b": 4.575, "c": 8.37, "beta": 107.63}, "sites": [["K", "1a", 0, 0, 0], ["K", "1e", 0.5, 0.5, 0], ["Na", "1f", 0, 0.5, 0.5], ["Pa", "1g", 0.5, 0, 0.5], ["Te", "2m", 0.2618, 0, 0.7105], ["Te", "2n", 0.2784, 0.5, 0.2922]], "relaxed_in": "r²SCAN+rVV10", "starting_structure": "a calculated one from the Alexandria database"}, "ground_state": {"method": "r²SCAN+rVV10", "program": "our DFT code", "energy_above_hull_meV_per_atom": 19, "magnetic_order": "none"}, "notes_on_the_results": {"notes": ["Part of Pa 6d lies far down, among the s bands, which pull its lower mark down to −9.9 eV, and can pull its centre too, which comes out at −2.98 eV, so neither is given as a value.", "The highest energy at which K 3p holds most of the states is −13.20 eV, and the next band begins 2.45 eV above that."]}, "run_times": {"this_property": ["Our DFT code, r²SCAN+rVV10 single point with density of states (8 atoms, 112 k-points, 672-point k-mesh for the density of states): 32 s on 16 vCPUs (Intel Xeon)."]}}